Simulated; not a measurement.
{"formula": "Cs2SF6", "space_group": "P-3m1", "property": "refractive index and optical absorption", "method": {"name": "r²SCAN by independent particles, moved to HSE06's gap, without excitons, local fields, phonons or spin–orbit coupling", "program": "dft", "known_error": "In our tests on 54 crystals with direct gaps over 1.2 eV, it missed the refractive index measured below the gap by 3% on average, while Abbe numbers were about a quarter too high, and absorption near the edge was often only half the measured."}, "notes": ["The onsets rest on HSE06's gap, which is too narrow in such halides, and leave out excitons, which lower a real edge and so take back part of that error. In our tests on five, that gap lay from 1.5 eV under the measured edge of absorption to 0.3 above it.", "Coordinates of k are in the reciprocal axes of the conventional cell.", "The remaining notes are on the crystal's structure and ground state.", "The gap of a halide in r²SCAN is typically 25 to 35% too narrow, by our tests."], "caution": "The crystal's structure or ground state is in some doubt; see the notes after the results.", "values": {"refractive_index_at_long_wavelengths": 1.67, "electronic_permittivity": 2.78, "refractive_index_at_589_nm": 1.7, "refractive_index_at_589_nm_by_polarisation": {"across c": 1.7, "along c": 1.69}, "birefringence_at_long_wavelengths": 0.012, "birefringence_at_589_nm": 0.01, "abbe_number": 30, "onset_of_direct_absorption_at_1_per_μm_eV": 5.27, "onset_above_band_gap_eV": 0.31, "onset_of_direct_absorption_at_10_per_μm_eV": 5.28, "direct_absorption_at_589_nm_per_μm": 0, "efficiency_of_an_ideal_solar_cell_0.5_μm_thick_by_direct_absorption_percent": 0.0}, "structure": {"cell": {"a": 6.17, "c": 5.035}, "sites": [["Cs", "2d", "1/3", "2/3", 0.2968], ["S", "1a", 0, 0, 0], ["F", "6i", 0.1448, 0.8552, 0.7927]], "relaxed_in": "r²SCAN", "starting_structure": "a calculated one from the Open Quantum Materials Database"}, "ground_state": {"method": "r²SCAN", "program": "dft", "energy_above_hull_meV_per_atom": 65, "magnetic_order": "none"}, "notes_on_the_results": {"notes": ["Every transition is moved up by 0.99 eV, which makes the least direct gap 5.27 eV, as in HSE06. The band gap in HSE06 is 4.96 eV, and without phonons nothing is absorbed between the two.", "The transition across r²SCAN's least direct gap, at a point near k = (0, 0, 0.17), is weak: its Kane energy 2|p|²/m is 0.89 eV, as a mean over polarisations (0.00 across c and 2.7 along c). The first transition at that point whose mean Kane energy is 1 eV or more lies 0.59 eV higher. But absorption is strong just above that gap, so the transition across the least direct gap doesn't describe the edge.", "The polarisations' onsets lie close together: their spread, from where one reaches 1 per μm to where all do, is 0.08 eV.", "Up to 12 eV, the mean ε₂, smoothed by 0.1 eV, has peaks of 7.8 at 5.7 eV, 1.9 at 8.4 eV and 8.9 at 9.8 eV.", "The remaining notes are on the crystal's structure and ground state.", "Another structure of this formula, one from Alexandria in space group Fm-3m, lies 7 meV per atom below the crystal."]}, "run_times": {"this_property": ["HSE06 single point with band energies (9 atoms, 36 k-points, bands at 3 k-points): 12 s on 16 vCPUs (Intel Xeon).", "r²SCAN single point with independent-particle optics (9 atoms, 150 k-points, 67 bands, k·p interpolation between the k-points): 25 s on 4 vCPUs (Intel Xeon).", "r²SCAN single point with independent-particle optics (9 atoms, 150 k-points, 1 k-point for the optics, 19 empty bands): 10 s on 4 vCPUs (Intel Xeon).", "Together these used 5.5 vCPU-minutes."]}}